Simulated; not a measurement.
{"formula": "NaH3Se2O6", "space_group": "P2_1/c", "property": "the gap and the moments in a hybrid functional", "method": {"name": "a hybrid functional, starting from the crystal as relaxed in r²SCAN", "program": "dft", "settings": {"hybrid": "r2SCANh"}, "run_in": "r²SCANh", "as_run": ["The DFT code calculated the crystal as relaxed in r²SCAN, with no atom moved, in r²SCANh, which has 10% exact exchange at every range, with the rest of exchange and correlation from r²SCAN."], "in_general": "Bands and any moments are made self-consistent in the hybrid from the ground state's magnetic order, with atoms held and without spin–orbit coupling. The less a crystal screens, the more exact exchange it needs. In our tests against 125 nonmagnetic solids' measured gaps, HSE06 was mostly nearer where PBE0 gave under 5 eV, which averaged 0.5 too wide. PBE0 was nearer above. Beyond 6.5 eV both fell short. The DFT code gives the levels and the moments, and our own scripts find the band edges among them.", "caveats": ["In the real crystal, each H lies in one of two places at random. Here a third of them lie midway between those places, and the rest in one of them."]}, "notes": ["The DFT code calculated the crystal as relaxed in r²SCAN, with no atom moved, in r²SCANh, which has 10% exact exchange at every range, with the rest of exchange and correlation from r²SCAN."], "structure": {"cell": {"a": 5.804, "b": 4.853, "c": 11.564, "beta": 118.19}, "sites": [["Na", "2a", 0, 0, 0], ["H", "2b", 0.5, 0, 0], ["H", "4e", 0.2774, 0.0424, 0.6653], ["Se", "4e", 0.3274, 0.6195, 0.832], ["O", "4e", 0.1463, 0.7089, 0.1936], ["O", "4e", 0.332, 0.6741, 0.4531], ["O", "4e", 0.3519, 0.2099, 0.6415]], "relaxed_in": "r²SCAN", "starting_structure": "a calculated one from the Materials Cloud three-dimensional crystals database, as copied in the data set Massive Atomic Diversity"}, "values": {"band_gap_by_r²SCANh_in_eV": 5.57}, "notes_on_the_results": {"notes": ["Band gap (r²SCANh): 5.57 eV, indirect, from the zone-boundary point k = (0, 0.5, 0.5) to a point near k = (0.5, 0.2, 0). The least direct gap is 5.73 eV, at a point near k = (0.5, 0.24, 0). r²SCAN's own gap is 4.75 eV, and its least direct gap is 4.90 eV. Here k is in the reciprocal axes of the conventional cell."]}, "run_times": {"this_calculation": ["r²SCANh single point with band energies (24 atoms, 16 k-points, bands at 6 k-points): 17 s on 16 vCPUs (AMD EPYC)."]}}